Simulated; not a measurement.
{"formula": "LaMgInTe3", "space_group": "Cmcm", "property": "Bader charges", "method": {"name": "r²SCAN+rVV10, with Bader's analysis of the density", "program": "our DFT code", "known_error": "In our tests on over 100 crystals, our DFT code's and VASP's mean charges of an element differed by 0.01 e in the median, and by about 0.3 e at most, in perchlorates, where our DFT code's match a calculation with all the electrons."}, "notes": ["Sites are numbered by element in the order of the structure's list, and are given only where an element's atoms differ by 0.05 e or more.", "A Bader charge is not an oxidation state: in a salt it's usually smaller, and in an alloy it also counts how the atoms share the space.", "Our own script averages the atoms' charges, and gives any maximum of the density on a bond between two like atoms of a non-metal or metalloid to those atoms.", "The values leave out spin–orbit coupling.", "The remaining notes are on the crystal's structure and ground state.", "The gap in r²SCAN+rVV10 is typically 20 to 30% too narrow, by our tests."], "values": {"mean_charges_e": {"La": 1.72, "Mg": 1.58, "In": 0.57, "Te": -1.29}, "charges_of_unlike_sites_e": {"Te1": -1.39, "Te2": -1.24}, "mean_basin_volumes_Å3": {"La": 23.6, "Mg": 7.2, "In": 31.7, "Te": 48.8}}, "structure": {"cell": {"a": 4.605, "b": 14.838, "c": 12.222}, "sites": [["La", "4a", 0, 0, 0], ["Mg", "4c", 0, 0.4668, 0.25], ["In", "4c", 0, 0.758, 0.25], ["Te", "4c", 0, 0.0789, 0.25], ["Te", "8f", 0, 0.3583, 0.0663]], "relaxed_in": "r²SCAN+rVV10", "starting_structure": "a calculated one from the Open Quantum Materials Database"}, "ground_state": {"method": "r²SCAN+rVV10", "program": "our DFT code", "energy_above_hull_meV_per_atom": 130, "magnetic_order": "none"}, "run_times": {"this_property": ["Our DFT code, r²SCAN+rVV10 single point with Bader charges (12 atoms, 96 k-points): 37 s on 4 vCPUs (AMD EPYC)."]}}